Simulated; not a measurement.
{"title": "The residual resistivity of TaC (rock salt) with F on sites of C, 2.9 for each 100 of all its sites, which is 6% of its C sites", "composition, at.%": {"Ta": 50.0, "C": 47.1, "F": 2.9}, "the perfect crystal": "TaC (rock salt), Fm-3m (225)", "series": ["The residual resistivity of TaC (rock salt) with F on sites of C", "The residual resistivity of TaC (rock salt) with defects, about 3 for each 100 of all the crystal's sites", "The residual resistivity of carbides with F on sites of C, about 3 for each 100 of all the crystal's sites"], "method": "The Kubo–Greenwood formula, summed by our own script on the levels and velocities of plane-wave PAW DFT in VASP 6.6.1, in r²SCAN, PBEsol and LDA, all on structures that PBEsol relaxed at 520 eV on 2×2×2 k-points. Each method has one self-consistent run on each cell, on 8 other inequivalent k-points, at 400 eV, with a Gaussian smearing of 0.1 eV and the PBE PAW datasets C, F and Ta. The runs have no spin, and no moments were tried. A periodic cell conducts perfectly by itself, so each one's conductivity, as a mean over directions, was summed with an added scattering rate η of 0.1 to 0.5 eV (a Lorentzian's half width), and fitted to 1/(ρ + aη) + cη. The result is the cells' mean ρ, and the extrapolation is our own. The atoms are at rest, so it leaves out phonons, as well as grain boundaries, surfaces, spin–orbit coupling and localisation beyond the cell.", "structures found by": "Three supercells of different shapes each had 104 Ta and 104 C sites. In each, 6 random C atoms were replaced by F. Each cell was shaken and relaxed on the learned potential PET-MAD, and PBEsol then relaxed its atoms and its cell. The disorder is frozen in, and wasn't annealed. We didn't calculate whether the crystal would hold so much, or would hold it in this form, so a real film may instead have other defects, clusters or a second phase.", "our tests": "We compared about 680 of our results with about 3 defects for each 100 sites, in PBEsol, with the dilute limit by another method and program, which they needn't match exactly. In hosts with ample carriers, about 530 defects with no spin gave a median of 0.99 times that limit, with four fifths between 0.78 and 1.22 times, and all between 0.3 and 2.5. Another 70 weak scatterers, whose limit is under 5 µΩ·cm, gave 0.8 to 2.3 times, and 34 that were run with spin 0.2 to 1.9. In semimetals and other hosts with few carriers, 46 gave 0.1 to 3.3 times. That leaves out the cases that we call unresolved and ten whose guests lay in another place, and no larger amount was compared. The functionals share these errors, so their spread is no bound on them.", "lab check": "This method narrowly passed its lab check on crystals. r²SCAN (or PBEsol, for three with moments) was off by a factor of 1.32 on average, where our limit for passing is 1.35, against the measured residual resistivities of 21 crystals with 2 to 26% of vacancies or solutes. It gave 0.6 to 1.3 times the measured value, but 3.5 times for one nitride whose perfect crystal is unstable. It put in the right order all ten pairs that differ only in amount, and whose measured values differ by over 20%. None had interstitials or exchanged atoms, and none was of NiAl, TiN, Ru, Mo, Rh or Ir.", "results": {"r²SCAN": {"the residual resistivity, in µΩ·cm": 51.4, "the same from each cell alone, µΩ·cm": [50.8, 54.0, 49.4], "the same from η of 0.2 to 0.6 eV, µΩ·cm": 53.5, "the same for the perfect crystal, which should give zero, µΩ·cm": 0.1, "states at the Fermi level, per eV and atom": 0.3, "the perfect crystal's states there": 0.31}, "PBEsol": {"the residual resistivity, in µΩ·cm": 52.2, "the same from each cell alone, µΩ·cm": [51.4, 56.4, 48.7], "the same from η of 0.2 to 0.6 eV, µΩ·cm": 54.4, "the same for the perfect crystal, which should give zero, µΩ·cm": 0.1, "states at the Fermi level, per eV and atom": 0.31, "the perfect crystal's states there": 0.32}, "LDA": {"the residual resistivity, in µΩ·cm": 52.0, "the same from each cell alone, µΩ·cm": [51.4, 55.9, 48.7], "the same from η of 0.2 to 0.6 eV, µΩ·cm": 54.2, "the same for the perfect crystal, which should give zero, µΩ·cm": 0.1, "states at the Fermi level, per eV and atom": 0.31, "the perfect crystal's states there": 0.32}}, "the methods' range, as % of their mean": 2, "the resistivity over the number of defects for each 100 of all the sites, µΩ·cm": {"r²SCAN": 18, "PBEsol": 18, "LDA": 18}, "each element's rough share of the states at the Fermi level within the atoms' spheres, in r²SCAN, %": {"Ta": 86, "C": 13, "F": 1}, "the relaxed cells, in PBEsol": {"density, g/cm³": 14.5, "the perfect crystal's density, g/cm³": 14.6, "swelling over the perfect crystal with as many sites, % by volume (unsure by 0.5 points or more)": 1.3, "the largest principal strain of any cell against the perfect crystal, at equal volumes, % (unsure by up to 2 points)": 0.2, "rms move of the atoms from their sites, Å": 0.1, "shortest and typical distance from an atom of the first element to the nearest of the second, Å": {"F–F": [2.45, 4.6], "F–C": [2.77, 3.02], "F–Ta": [2.13, 2.29], "C–C": [3.03, 3.12], "C–Ta": [2.02, 2.2], "Ta–Ta": [2.86, 3.02]}}, "the first cell": {"vectors, Å": [[6.686, -8.919, 6.692], [-11.163, -6.704, 0.0], [4.456, -6.689, -11.151]], "atoms, Å": [["C", -2.29, -17.87, -4.45], ["C", -2.24, -8.93, -8.91], ["C", 6.69, -15.62, -2.23], ["C", 8.91, -13.39, -2.26], ["C", 0.01, -17.82, -2.28], ["C", 2.25, -11.15, -6.7], ["C", 4.45, -8.92, -6.7], ["C", -4.46, -13.38, -6.69], ["C", 2.21, -13.36, -4.5], ["C", 4.46, -11.15, -4.46], ["C", -4.5, -15.62, -4.45], ["C", 2.21, -15.64, -2.25], ["C", 4.43, -13.38, -2.23], ["C", 6.67, -11.14, -2.23], ["C", -2.23, -15.62, -2.25], ["C", -4.45, -8.98, -6.66], ["C", 4.46, -15.56, 0.0], ["C", 6.73, -13.38, 0.01], ["C", -2.25, -17.87, 0.01], ["C", -0.01, -8.93, -6.69], ["C", 2.23, -6.67, -6.69], ["C", -6.75, -11.17, -6.68], ["C", -2.24, -13.39, -4.48], ["C", -0.05, -11.13, -4.47], ["C", 2.23, -8.95, -4.46], ["C", 4.44, -6.67, -4.49], ["C", -4.44, -11.15, -4.46], ["C", 0.01, -13.41, -2.24], ["C", 2.23, -11.17, -2.2], ["C", 4.45, -8.89, -2.21], ["C", -4.5, -13.39, -2.21], ["C", 0.0, -15.59, 0.03], ["C", 4.45, -11.21, 0.0], ["C", -4.5, -15.6, 0.01], ["C", -4.46, -6.68, -4.46], ["C", 4.41, -13.38, 2.23], ["C", 6.7, -11.16, 2.24], ["C", -2.25, -15.59, 2.23], ["C", -2.24, -8.93, -4.46], ["C", 0.0, -6.69, -4.46], ["C", -6.72, -8.94, -4.46], ["C", -2.25, -11.15, -2.19], ["C", -0.01, -8.92, -2.23], ["C", 2.23, -6.68, -2.24], ["C", -6.73, -11.17, -2.22], ["C", -2.25, -13.38, -0.01], ["C", 0.0, -11.16, 0.0], ["C", 2.23, -8.88, 0.01], ["C", -4.49, -11.16, 0.01], ["C", 0.02, -13.38, 2.22], ["C", 2.23, -11.16, 2.21], ["C", 4.45, -8.9, 2.23], ["C", -4.51, -13.4, 2.22], ["C", -6.7, -6.7, -2.24], ["C", 2.22, -13.39, 4.49], ["C", 4.46, -11.16, 4.47], ["C", -4.48, -15.64, 4.45], ["C", -4.47, -8.92, -2.22], ["C", -2.24, -6.69, -2.23], ["C", 0.03, -4.46, -2.25], ["C", -8.93, -8.95, -2.25], ["C", -2.24, -8.91, -0.01], ["C", -0.04, -6.7, 0.0], ["C", 2.24, -4.47, 0.05], ["C", -6.7, -8.9, 0.0], ["C", -2.24, -11.16, 2.2], ["C", 0.0, -8.92, 2.23], ["C", 2.24, -6.69, 2.23], ["C", -6.71, -11.18, 2.22], ["C", -2.25, -13.37, 4.48], ["C", -0.03, -11.15, 4.46], ["C", 2.22, -8.92, 4.46], ["C", 4.45, -6.7, 4.49], ["C", 0.01, -17.83, -6.66], ["C", -6.71, -4.46, -0.04], ["C", 6.7, -17.83, -4.46], ["C", 8.9, -15.63, -4.46], ["C", -0.03, -20.13, -4.47], ["C", -4.45, -6.7, 0.01], ["C", -2.23, -4.46, 0.0], ["C", -0.02, -2.23, 0.0], ["C", -8.93, -6.72, 0.0], ["C", -4.47, -8.92, 2.2], ["C", -2.24, -6.68, 2.23], ["C", 0.0, -4.46, 2.23], ["C", -4.49, -15.62, -8.92], ["C", 2.21, -15.65, -6.67], ["C", 4.45, -13.38, -6.69], ["C", 6.66, -11.15, -6.7], ["C", -2.23, -15.66, -6.66], ["C", 4.5, -15.59, -4.47], ["C", 6.68, -13.38, -4.46], ["C", -2.24, -13.37, -8.89], ["C", -0.03, -11.15, -8.92], ["C", 2.23, -8.93, -8.93], ["C", 4.46, -6.71, -8.92], ["C", -4.45, -11.15, -8.93], ["C", -0.02, -13.38, -6.68], ["F", 0.2, -15.85, -4.47], ["F", -2.2, -11.17, -6.72], ["F", 2.12, -13.37, -0.03], ["F", 2.21, -4.44, -4.39], ["F", 4.53, -6.71, 0.01], ["F", 1.97, -17.65, -4.48], ["Ta", 6.66, -13.37, -6.69], ["Ta", 2.2, -20.28, -4.46], ["Ta", 4.64, -17.83, -4.45], ["Ta", 6.65, -15.59, -4.46], ["Ta", 8.89, -13.42, -4.47], ["Ta", -0.03, -13.32, -8.89], ["Ta", 2.22, -11.15, -8.94], ["Ta", 4.46, -8.93, -8.93], ["Ta", -2.24, -17.79, -6.68], ["Ta", 0.01, -15.64, -6.9], ["Ta", 2.21, -13.44, -6.67], ["Ta", 4.41, -11.14, -6.7], ["Ta", -0.23, -18.06, -4.46], ["Ta", 2.43, -15.45, -4.47], ["Ta", 4.48, -13.36, -4.47], ["Ta", 6.71, -11.18, -4.46], ["Ta", 0.01, -20.08, -2.25], ["Ta", 2.24, -17.89, -2.03], ["Ta", 4.42, -15.61, -2.23], ["Ta", 6.66, -13.37, -2.24], ["Ta", -4.47, -13.36, -8.88], ["Ta", -2.26, -11.13, -9.15], ["Ta", -0.02, -8.95, -8.88], ["Ta", 2.24, -6.73, -8.92], ["Ta", -4.49, -15.64, -6.72], ["Ta", -2.21, -13.62, -6.66], ["Ta", 0.21, -11.16, -6.71], ["Ta", 2.22, -8.9, -6.74], ["Ta", 4.43, -6.7, -6.65], ["Ta", -2.46, -15.62, -4.42], ["Ta", -0.06, -13.17, -4.5], ["Ta", 2.23, -11.12, -4.45], ["Ta", 4.51, -8.94, -4.46], ["Ta", -2.24, -17.81, -2.23], ["Ta", 0.03, -15.59, -2.02], ["Ta", 2.21, -13.41, -2.45], ["Ta", 4.43, -11.17, -2.22], ["Ta", -0.06, -17.87, 0.03], ["Ta", 2.23, -15.79, 0.01], ["Ta", 4.64, -13.38, -0.01], ["Ta", 6.72, -11.17, 0.03], ["Ta", -4.66, -11.17, -6.72], ["Ta", -2.19, -8.72, -6.69], ["Ta", 0.04, -6.68, -6.67], ["Ta", 2.24, -4.47, -6.89], ["Ta", -4.44, -13.36, -4.48], ["Ta", -2.29, -11.15, -4.24], ["Ta", -0.06, -8.98, -4.47], ["Ta", 2.2, -6.91, -4.48], ["Ta", -4.52, -15.61, -2.18], ["Ta", -2.23, -13.43, -2.28], ["Ta", 0.04, -11.19, -2.19], ["Ta", 2.24, -8.9, -2.2], ["Ta", 4.42, -6.65, -2.45], ["Ta", -2.26, -15.64, -0.03], ["Ta", -0.23, -13.35, 0.0], ["Ta", 2.21, -10.95, 0.01], ["Ta", 4.47, -9.12, 0.01], ["Ta", -2.25, -17.63, 2.24], ["Ta", 0.04, -15.58, 2.2], ["Ta", 2.25, -13.39, 2.44], ["Ta", 4.43, -11.15, 2.23], ["Ta", -6.51, -11.14, -4.44], ["Ta", -4.44, -8.91, -4.48], ["Ta", -2.26, -6.69, -4.45], ["Ta", -0.2, -4.45, -4.45], ["Ta", -4.52, -11.16, -2.18], ["Ta", -2.24, -8.9, -2.23], ["Ta", 0.01, -6.65, -2.27], ["Ta", 2.26, -4.49, -2.0], ["Ta", -4.27, -13.38, -0.01], ["Ta", -2.25, -11.11, 0.0], ["Ta", -0.02, -8.93, 0.0], ["Ta", 2.03, -6.72, 0.0], ["Ta", -4.53, -15.59, 2.22], ["Ta", -2.25, -13.44, 2.26], ["Ta", 0.05, -11.18, 2.2], ["Ta", 2.25, -8.88, 2.24], ["Ta", 4.44, -6.68, 2.45], ["Ta", -2.25, -15.61, 4.46], ["Ta", -0.06, -13.35, 4.51], ["Ta", 2.22, -11.14, 4.44], ["Ta", 4.47, -8.97, 4.46], ["Ta", -6.73, -8.96, -2.28], ["Ta", -4.49, -6.72, -2.23], ["Ta", -2.2, -4.46, -2.21], ["Ta", 0.03, -2.28, -2.25], ["Ta", -6.7, -10.95, 0.0], ["Ta", -4.44, -8.91, 0.04], ["Ta", -2.2, -6.69, -0.01], ["Ta", -0.01, -4.45, 0.0], ["Ta", -4.53, -11.22, 2.2], ["Ta", -2.22, -8.89, 2.22], ["Ta", 0.0, -6.67, 2.25], ["Ta", 2.25, -4.5, 2.2], ["Ta", -4.44, -13.37, 4.47], ["Ta", -2.23, -11.15, 4.25], ["Ta", -0.02, -8.95, 4.45], ["Ta", -8.96, -8.9, 0.0], ["Ta", -6.68, -6.73, 0.0], ["Ta", -4.46, -4.49, -0.03], ["Ta", -2.26, -2.24, 0.01], ["Ta", 6.67, -8.91, 6.67], ["Ta", -6.73, -8.93, 2.24]]}, "run_times": ["relaxations with the learned potential PET-MAD, and not DFT, 4 runs (208 atoms): 41 to 108 s each on 4 vCPUs (AMD EPYC).", "PBEsol relaxation, in VASP, 4 runs (208 atoms): 468 to 3,157 s each on 32 vCPUs (AMD EPYC).", "r²SCAN single point with optical matrix elements, in VASP, 6 runs (208 atoms): 1,004 to 2,369 s each on 32 vCPUs (AMD EPYC, Intel Xeon).", "PBEsol single point with optical matrix elements, in VASP, 6 runs (208 atoms): 798 to 1,630 s each on 32 vCPUs (AMD EPYC).", "LDA single point with optical matrix elements, in VASP, 6 runs (208 atoms): 655 to 1,087 s each on 32 vCPUs (AMD EPYC, Intel Xeon)."]}